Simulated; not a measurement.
{"formula": "SrRuTeO6", "space_group": "P312", "property": "quasiparticle band gap", "method": {"name": "G₀W₀ from r²SCAN, without phonons or spin–orbit coupling", "program": "VASP 6.6.1", "known_error": "We have no test on such magnets, and in our tests on 16 magnetic insulators of 3d metals, G₀W₀ from r²SCAN missed the measured gap, mostly an optical one, by 0.35 eV on average and by 1.1 at worst, and was usually too narrow."}, "notes": ["Whether the gap is direct is judged in the zone of the magnetic cell, which is twice as large as the crystal's primitive cell and folds its bands.", "VASP gives the quasiparticle levels, in the ground state's magnetic order, and our own scripts extrapolate them in k-points and basis and interpolate them between k-points.", "The remaining notes are on the crystal's structure and ground state.", "The magnetic orders were compared without spin–orbit coupling, which is strong on Ru, and can change which is lowest.", "r²SCAN can choose the wrong magnetic order, or give one to a crystal that really has none."], "caution": "Some of these results are doubtful; see the notes after them.", "values": {"band_gap_eV": 1.4, "gap_type": "indirect, but nearly direct", "least_direct_gap_eV": 1.41, "numerical_error_eV": 0.2, "band_gap_with_spin_orbit_eV": null, "band_gap_in_r²SCAN_eV": 0.49, "quasiparticle_weight_at_valence_top": 0.68, "quasiparticle_weight_at_conduction_bottom": 0.7}, "structure": {"cell": {"a": 5.241, "c": 5.361}, "sites": [["Sr", "1a", 0, 0, 0], ["Ru", "1d", "1/3", "2/3", 0.5], ["Te", "1f", "2/3", "1/3", 0.5], ["O", "6l", 0.3829, 0.0069, 0.7036]], "relaxed_in": "r²SCAN", "starting_structure": "a calculated one from the Alexandria database"}, "ground_state": {"method": "r²SCAN", "program": "our DFT code", "energy_above_hull_meV_per_atom": 0, "band_gap_eV": 0.51, "band_gap_with_spin_orbit_eV": 0.45, "magnetic_order": "antiferromagnetic", "kind_of_order_is_decided_in_this_method": false}, "notes_on_the_results": {"notes": ["Other k-points, in another valley or along a flat band, lie so near an edge in energy that whether the gap is direct is too close to tell.", "By their charge within the atoms' spheres, at the nearest k-points that were calculated, the states at the top are 63% Ru d and 22% O p, and those at the bottom 61% Ru d and 21% O p. In these runs r²SCAN's own gap is 0.49 eV. The electrons' permittivity ε∞, in the RPA on r²SCAN's orbitals, is 4.7 on the finest mesh, and 4.3 on the one before. The quasiparticles' weights Z are 0.68 at the top and 0.70 at the bottom.", "Convergence: meshes of 8 and 12 k-points, with the screening and the empty bands cut off at 100 eV, put the two edge states 1.36 eV apart. Extrapolating the mesh changes that by −0.04 eV, and extrapolating the basis by +0.08 eV. These steps are numerical, and only their sum is G₀W₀'s gap. The basis's effect was found on a coarse mesh, in the chemical cell with parallel spins, with cutoffs of up to 400 eV, and carried to these states by a fit on their orbitals. The gap's numerical error is about ±0.20 eV, mostly from the basis.", "With spin–orbit coupling and the spins along c, the gap is 1.35 eV. The shifts are those of like states in self-consistent r²SCAN+U, at the edges' k-points and others near them in energy. That run has a U of 4 eV, starts from the collinear filling of the d orbitals, and tries no other. These values with the coupling are unsure, since on Ru the coupling may be strong enough to reorder a shell or to bring another level to the gap, which such shifts would miss.", "Spin–orbit coupling on Ru could move the gap by tenths of an eV or more, either way. Spin–orbit coupling on Te can narrow the gap by tenths of an eV or more where its p or d states form a band edge, above all a degenerate one.", "The remaining notes are on the crystal's structure and ground state.", "The magnetic order is undecided, since the lowest states are too close to rank with confidence.", "The gap depends on the order: in r²SCAN and on the same k-points, another state, with a net moment of 2.0 μB per formula unit, has a gap that is 0.10 eV narrower."]}, "run_times": {"this_property": ["Our DFT code, r²SCAN single point with band energies (18 atoms, 196 k-points, bands at 2 k-points, spin-polarised): 18 s on 16 vCPUs (Intel Xeon)."]}}